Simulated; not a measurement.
{"formula": "SrZnOS", "space_group": "Cmc2_1", "property": "band gap under pressure", "method": {"name": "r²SCAN, from cells of slightly less and more volume with the shape and atoms relaxed, at 0 K", "program": "dft", "known_error": "In our tests of r²SCAN on nine mostly stiff crystals without moments, the gap's dE/d ln V was on average 1.0 eV from the measured one and its dE/dP 7 meV per GPa, though a soft crystal's error per GPa can be many times that."}, "notes": ["The remaining notes are on the crystal's structure and ground state.", "The gap in r²SCAN is typically 20 to 30% too narrow, by our tests."], "structure": {"cell": {"a": 3.917, "b": 13.339, "c": 5.969}, "sites": [["Sr", "4a", 0, 0.1511, 0], ["Zn", "4a", 0, 0.4325, 0.076], ["O", "4a", 0, 0.4454, 0.4052], ["S", "4a", 0, 0.1664, 0.4978]], "relaxed_in": "r²SCAN", "starting_structure": "a calculated one from the Open Quantum Materials Database"}, "values": {"gap_slope_with_pressure_meV_per_GPa": 57.4, "gap_slope_with_log_volume_eV": -3.75, "least_direct_gap_slope_with_log_volume_eV": -3.75, "hydrostatic_bulk_modulus_GPa": 65.4}, "ground_state": {"method": "r²SCAN", "program": "dft", "energy_above_hull_meV_per_atom": 9, "band_gap_eV": 3.09, "magnetic_order": "none"}, "notes_on_the_results": {"notes": ["With 2% less and more volume (steps of 0.02 in ln V), and the shape and atoms relaxed, the pressure changes by +1.34 and −1.27 GPa, which is a bulk modulus of 65.4 GPa. Each 1% of volume changes a by 0.30%, b by 0.40% and c by 0.29%.", "The r²SCAN gap changes by +73 meV when squeezed and by −77 meV when stretched, so dE/d ln V is −3.75 eV and dE/dP is 57.4 meV per GPa.", "The gap stays direct, so the least direct gap has nearly the same slope.", "The remaining notes are on the crystal's structure and ground state.", "The crystal lies 9 meV per atom above another structure of this formula, one from OQMD in space group P6_3mc."]}, "run_times": {"this_property": ["r²SCAN relaxation in a fixed cell, 6 runs (8 atoms, 320 k-points): from 12 s (2 steps) to 19 s (5 steps) on 16 vCPUs (AMD EPYC), summing to 88 s.", "r²SCAN single point with band energies, 3 runs (8 atoms, 60 k-points, bands at 49 k-points): 11 to 15 s each on 4 vCPUs (AMD EPYC), summing to 37 s.", "Together these used 26 vCPU-minutes."]}}